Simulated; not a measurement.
{"formula": "RbTlFe2Br8", "space_group": "P-1", "property": "altermagnetism and spin splitting", "method": {"name": "r²SCAN+U+rVV10 (U = 2.5 eV on Fe)", "program": "dft", "known_error": "Its classing of a given order agreed with a second analysis for all 137 antiferromagnets in our tests, so it is as sure as the calculated order and structure."}, "notes": ["The values leave out spin–orbit coupling.", "The remaining notes are on the crystal's structure and ground state.", "In our tests on five chlorides and bromides, the gap in r²SCAN with a U was up to 1.5 eV too narrow.", "r²SCAN+U+rVV10 can choose the wrong magnetic order, or give one to a crystal that really has none."], "structure": {"cell": {"a": 6.22, "b": 6.567, "c": 11.11, "alpha": 89.44, "beta": 88.86, "gamma": 71.12}, "sites": [["Rb", "1a", 0, 0, 0], ["Tl", "1b", 0, 0, 0.5], ["Fe", "2i", 0.4781, 0.4177, 0.2554], ["Br", "2i", 0.1305, 0.6293, 0.7437], ["Br", "2i", 0.2724, 0.7891, 0.2543], ["Br", "2i", 0.3998, 0.2631, 0.4355], ["Br", "2i", 0.4111, 0.2618, 0.0759]], "relaxed_in": "r²SCAN+U+rVV10 (U = 2.5 eV on Fe)", "starting_structure": "a calculated one from the Alexandria database"}, "values": {"is_altermagnet": false, "largest_spin_moment_within_a_sphere_μB": 3.89}, "ground_state": {"method": "r²SCAN+U+rVV10", "program": "dft", "energy_above_hull_meV_per_atom": 37, "magnetic_order": "antiferromagnetic"}, "notes_on_the_results": {"notes": ["In the calculated order, spins are parallel out to 6.22 Å, and opposed in all of the Fe–Fe pairs at 6.57 Å and in all at 7.44 Å. The real crystal's pattern can be another.", "It isn't an altermagnet, since a translation takes one spin's atoms to the other's, which makes the two spins' bands the same at every k-point. None of the orders that were searched is one.", "The remaining notes are on the crystal's structure and ground state.", "The crystal's relaxation began in space group C2/m with 12 atoms in the primitive cell, and didn't keep that symmetry."]}}